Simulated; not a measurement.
{"formula": "V3Se4S2", "space_group": "P-6m2", "property": "electric field gradients and quadrupole couplings", "method": {"name": "r²SCAN+rVV10", "program": "dft", "known_error": "In our tests on 74 crystals, none a known magnet or with a U, 83 quadrupole couplings lay typically 10% from the measured ones, but small ones can be far off, and in four salts with nearly degenerate d orbitals Fe's Mössbauer splittings were mostly 1.6 to 3 times too large."}, "notes": ["The gradients are for atoms at rest. Vzz is the tensor's principal value of largest size. A coupling is the size of eQVzz/h, for the isotope's tabulated quadrupole moment Q (Stone, IAEA, INDC(NDS)-0833, 2021). A site's number counts its element's sites in the structure's order.", "The gradients are those of the magnetic state, whose order, uneven filling of the orbitals or slight distortion can give a site a gradient or an asymmetry that the structure's symmetry forbids. Where it makes a site's atoms differ, the largest is given. An NQR line leaves out the hyperfine field of that order, which would split it.", "The remaining notes are on the crystal's structure and ground state.", "r²SCAN+rVV10 can give a metal moments that are too large, or that the real one lacks, and can choose the wrong order."], "caution": "Some of these results are doubtful; see the notes after them.", "values": {"sites": {"V1": {"Vzz_1e21_V_per_m2": -6.64, "asymmetry": 0.0, "Vzz_axis": "along c", "isotope": "51V", "quadrupole_coupling_size_MHz": 8.35, "highest_NQR_line_MHz": 1.79}, "V2": {"Vzz_1e21_V_per_m2": -5.13, "asymmetry": 0.0, "Vzz_axis": "along c", "isotope": "51V", "quadrupole_coupling_size_MHz": 6.45, "highest_NQR_line_MHz": 1.38}, "Se1": {"Vzz_1e21_V_per_m2": -9.88, "asymmetry": 0.0}, "Se2": {"Vzz_1e21_V_per_m2": -10.2, "asymmetry": 0.0}, "S": {"Vzz_1e21_V_per_m2": -5.18, "asymmetry": 0.0, "isotope": "33S", "quadrupole_coupling_size_MHz": 8.69, "highest_NQR_line_MHz": 4.34}}}, "structure": {"cell": {"a": 3.28, "c": 19.421}, "sites": [["V", "1a", 0, 0, 0], ["V", "2h", "1/3", "2/3", 0.3202], ["Se", "2g", 0, 0, 0.2381], ["Se", "2g", 0, 0, 0.4024], ["S", "2h", "1/3", "2/3", 0.075]], "relaxed_in": "r²SCAN+rVV10", "starting_structure": "a calculated one from the Alexandria database"}, "ground_state": {"method": "r²SCAN+rVV10", "program": "dft", "energy_above_hull_meV_per_atom": 47, "magnetic_order": "antiferromagnetic", "kind_of_order_is_decided_in_this_method": false}, "notes_on_the_results": {"notes": ["By Löwdin's projections, V1's d orbitals hold 3.73 electrons, and dxy + dx²−y² − (dxz + dyz)/2 − dz² is −0.18, with z along the axis of Vzz; V2's d orbitals hold 3.85 electrons, and dxy + dx²−y² − (dxz + dyz)/2 − dz² is −0.10, with z along the axis of Vzz. These counts move charge from anions to cations, so they compare only between sites with like neighbours, and to about 0.03 electron. A positive imbalance makes Vzz more positive, but uneven p orbitals, which aren't counted, often outweigh it.", "At Se1, Se2 and S, a coarser mesh of k-points may change the gradient by up to a quarter, or by 0.04 × 10²¹ V/m² where it is small.", "The remaining notes are on the crystal's structure and ground state.", "The magnetic order is undecided, since the lowest states are too close to rank with confidence.", "The V ions lie on a symmetry axis and, by a rough count from the net moment, may have their d level partly filled, and no run started from a Jahn–Teller distortion that alternates from ion to ion. So r²SCAN+rVV10 could have missed a gap that needs such a distortion, or an order of the orbitals or charges.", "The ground state's bands, in r²SCAN+rVV10, touch or overlap only slightly, and that functional can close a real gap."]}, "run_times": {"this_property": ["r²SCAN+rVV10 single point with electric field gradients, 2 runs (18 atoms, spin-polarised): 35 s (450 k-points) and 78 s (722 k-points) on 16 vCPUs (AMD EPYC).", "r²SCAN+rVV10 single point (18 atoms, 450 k-points, spin-polarised): 94 s on 16 vCPUs (AMD EPYC).", "Together these used 55 vCPU-minutes."]}}